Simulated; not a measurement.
{"formula": "Ca4HfTa3N8", "space_group": "R-3m", "property": "optical response and colour of a metal", "method": {"name": "r²SCAN", "program": "dft", "known_error": "In our tests on 21 metals, its reflectance near 633 nm missed the measured one by 4 percentage points in the median, but by 19 to 28 in copper, TiN and AuAl₂, and in an earlier test by 38 in VN."}, "notes": ["The spectrum is that of independent particles, without local fields or spin–orbit coupling. The free electrons' damping isn't calculated, but taken as 0.1 eV. The transitions between bands are smeared by 0.1 eV, and their lifetimes, which would smooth peaks and dips, are left out.", "A reflectance is a flat surface's at normal incidence, and the colour is that of its mirror reflection in daylight. They and ε are means over polarisations. The film is free-standing and has that mean ε, and the sunlight is AM1.5G. The sphere is far smaller than the wavelength, and a value for a range is a mean over photon energy. The dip is the lowest clear local minimum from 390 to 750 nm, and its place is only rough.", "The lowest plasmon is taken as the first energy at which ε₁ rises through zero with an ε₂ under 2, or under 5 if that zero is sharp. The strongest peak of energy loss can lie far higher."], "values": {"unscreened_plasma_energy_of_free_electrons_eV": 4.69, "least_unscreened_plasma_energy_over_polarisations_eV": 3.79, "polarisation_of_plasmon_and_onset": "across c", "lowest_plasmon_eV": 1.82, "interband_onset_eV": null, "width_of_clear_window_above_plasmon_eV": 0.0, "reflectance_percent": {"450 nm": 24, "550 nm": 15, "633 nm": 16, "650 nm": 16}, "permittivity_at_633_nm": {"ε1": 3.4, "ε2": 3.1}, "dip_in_reflectance": {"wavelength_nm": 550, "reflectance_percent": 15}, "interband_ε2": {"0.5 eV": 13, "0.75 eV": 3.9, "1 eV": 1.7, "1.25 eV": 1.1, "1.5 eV": 0.76, "2 eV": 3.2, "3 eV": 5.4, "5 eV": 2.7}, "colour_CIELAB": {"L*": 47, "a*": 8, "b*": -13, "C*": 15}, "sunlight_absorbed_by_an_opaque_piece_percent": 53, "daylight_through_a_10_nm_film_percent": 73, "width_of_hyperbolic_range_eV": 0.26, "absorption_of_a_small_sphere_in_water_um2_per_um3": {"400 to 700 nm": 11, "700 to 1350 nm": 26}, "mean_interband_ε2_from_800_to_2500_nm": 3.0}, "structure": {"cell": {"a": 6.381, "c": 16.646}, "sites": [["Ca", "3a", 0, 0, 0], ["Ca", "9e", 0.5, 0, 0], ["Hf", "3b", 0, 0, 0.5], ["Ta", "9d", 0.5, 0, 0.5], ["N", "6c", 0, 0, 0.2375], ["N", "18h", 0.1635, 0.8365, 0.0961]], "relaxed_in": "r²SCAN", "starting_structure": "a calculated one from the Alexandria database"}, "ground_state": {"method": "r²SCAN", "program": "dft", "energy_above_hull_meV_per_atom": 10, "magnetic_order": "none"}, "notes_on_the_results": {"notes": ["The free electrons' plasma energy is 4.69 eV (5.1 across c and 3.8 along c). The plasmon is given for light polarised across c, where the crystal conducts best. With the transitions between bands, the lowest plasmon lies at 1.82 eV, where that polarisation's ε₁ rises through zero and ε₂, with the free electrons' part, is 1.5. By axis, the lowest plasmons are: 1.82 eV across c and 1.40 eV along c.", "Up to 8 eV, the mean ε₂ of the transitions between bands has local peaks of 3.3 at 2.1 eV and 7.3 at 3.6 eV. For light polarised across c, the ε₂ of the transitions between bands is already over 1 at 0.3 eV, the lowest energy that is looked at, so no onset is given. But it falls under 1 higher up. Counting only energies below 5 eV, it stays there longest from 1.52 eV, and that stretch ends at 1.78 eV. It is over 1 at the plasmon, so no clear window, in which it would stay under 1, opens there.", "At 633 nm, by axis, ε is 1.2 + 1.9i across c and 7.9 + 5.5i along c. Depending on the polarisation, it reflects 10% across c and 28% along c, a contrast of 18 points.", "Between 0.5 and 5 eV, a small sphere of it in water absorbs with its most prominent peak at 1.59 eV, where its cross-section for each volume is 74 μm² per μm³ and ε is −3.4 + 1.5i for the polarisation that absorbs most. The sphere's plasmon needs ε₁ near −3.5 and a small ε₂.", "From 1.45 eV to 1.71 eV the crystal is hyperbolic: ε₁ is negative for one polarisation and positive for another, and in both larger in size than ε₂. The loss matters least at 1.51 eV, where ε is −4.8 + 1.8i across c and 1.8 + 0.65i along c. Its lower end is set by the positive ε₁, and just beyond it ε is 0.68 + 0.77i along c. Its upper end is set by the negative ε₁, and just beyond it ε is −1.3 + 1.4i across c."]}, "run_times": {"this_property": ["r²SCAN single point with independent-particle optics (16 atoms, 7×7×7 k-mesh, 177 bands, k·p interpolation between the k-points): 2.4 min on 4 vCPUs (AMD EPYC)."]}}